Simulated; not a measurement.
{"formula": "Ba4Pb2Zn4B14O31", "space_group": "P1", "property": "spin–orbit splittings at the band edges", "method": {"name": "r²SCAN with spin–orbit coupling", "program": "dft", "known_error": "In our tests on 11 semiconductors with no atom heavier than tellurium, r²SCAN's split-off energies were typically 5% under the measured ones (in Carrier and Wei, arXiv:cond-mat/0403409), while its gaps are usually too narrow, and its spin splittings have had only one test against measurement (Sakano et al., arXiv:1205.3005)."}, "notes": ["The bands, and so the gap, were made self-consistent with spin–orbit coupling, with no atom moved.", "Coordinates of k are in the reciprocal axes of the conventional cell.", "The remaining notes are on the crystal's structure and ground state.", "The gap in r²SCAN is typically 20 to 30% too narrow, by our tests.", "With spin–orbit coupling a gap in r²SCAN is usually too narrow, so it needn't be nearer the real one than the gap without."], "caution": "The crystal's structure or ground state is in some doubt; see the notes after the results.", "structure": {"cell": {"a": 7.021, "b": 7.063, "c": 16.114, "alpha": 79.03, "beta": 82.62, "gamma": 60.36}, "sites": [["Ba", "1a", 0, 0, 0], ["Ba", "1a", 0.0173, 0.5665, 0.2492], ["Ba", "1a", 0.2805, 0.4159, 0.837], ["Ba", "1a", 0.7466, 0.1512, 0.3991], ["Pb", "1a", 0.431, 0.0267, 0.616], ["Pb", "1a", 0.6815, 0.4341, 0.6222], ["Zn", "1a", 0.067, 0.4772, 0.4699], ["Zn", "1a", 0.3509, 0.2845, 0.0743], ["Zn", "1a", 0.6619, 0.2845, 0.1733], ["Zn", "1a", 0.9578, 0.0899, 0.7819], ["B", "1a", 0.1161, 0.5362, 0.6315], ["B", "1a", 0.1263, 0.9665, 0.2141], ["B", "1a", 0.2413, 0.7678, 0.4169], ["B", "1a", 0.3597, 0.044, 0.4248], ["B", "1a", 0.3768, 0.0835, 0.2616], ["B", "1a", 0.3916, 0.919, 0.8274], ["B", "1a", 0.5024, 0.8721, 0.0155], ["B", "1a", 0.5124, 0.6952, 0.2337], ["B", "1a", 0.6298, 0.6465, 0.4238], ["B", "1a", 0.6397, 0.4833, 0.9874], ["B", "1a", 0.6606, 0.5243, 0.8238], ["B", "1a", 0.7813, 0.7981, 0.8325], ["B", "1a", 0.8879, 0.6009, 0.0366], ["B", "1a", 0.9412, 0.9554, 0.6248], ["O", "1a", 0.078, 0.5652, 0.0642], ["O", "1a", 0.083, 0.7273, 0.3994], ["O", "1a", 0.0883, 0.7348, 0.6492], ["O", "1a", 0.1536, 0.1107, 0.2495], ["O", "1a", 0.1866, 0.0852, 0.8373], ["O", "1a", 0.1923, 0.9701, 0.4342], ["O", "1a", 0.3037, 0.3544, 0.6618], ["O", "1a", 0.3059, 0.7565, 0.2063], ["O", "1a", 0.3247, 0.1905, 0.4848], ["O", "1a", 0.336, 0.0792, 0.0166], ["O", "1a", 0.3683, 0.1588, 0.3408], ["O", "1a", 0.4099, 0.2319, 0.1947], ["O", "1a", 0.4397, 0.722, 0.8066], ["O", "1a", 0.4595, 0.6004, 0.4173], ["O", "1a", 0.4691, 0.7183, 0.9884], ["O", "1a", 0.5469, 0.8482, 0.2607], ["O", "1a", 0.5629, 0.9653, 0.8328], ["O", "1a", 0.5809, 0.8458, 0.4429], ["O", "1a", 0.6044, 0.3346, 0.0537], ["O", "1a", 0.6515, 0.4082, 0.9078], ["O", "1a", 0.6773, 0.4866, 0.2336], ["O", "1a", 0.6986, 0.3779, 0.764], ["O", "1a", 0.7087, 0.8124, 0.0424], ["O", "1a", 0.7624, 0.0444, 0.5769], ["O", "1a", 0.8293, 0.5965, 0.8153], ["O", "1a", 0.8351, 0.4784, 0.4157], ["O", "1a", 0.8615, 0.4554, 0.0018], ["O", "1a", 0.9338, 0.0024, 0.189], ["O", "1a", 0.9411, 0.8382, 0.8487], ["O", "1a", 0.967, 0.5333, 0.5862], ["O", "1a", 0.9858, 0.0977, 0.657]], "relaxed_in": "r²SCAN", "starting_structure": "a calculated one from the Materials Project"}, "values": {"r²SCAN_gap_without_the_coupling_eV": 4.17, "r²SCAN_gap_with_the_coupling_eV": 3.87, "valence_top_at": "zone-boundary point k = (0, 0, 0.5)", "conduction_bottom_at": "near k = (0.48, 0.23, 0.31)", "valence_spin_splitting_meV": 0, "valence_spin_splitting_coefficient_α_eV_Å": 0.06, "conduction_spin_splitting_meV": 66}, "ground_state": {"method": "r²SCAN", "program": "dft", "energy_above_hull_meV_per_atom": 0, "magnetic_order": "none"}, "notes_on_the_results": {"notes": ["Without the coupling, neither edge is a threefold level that lies clear of the other bands, so no split-off energy is given.", "Spins at the valence edge: the band's two branches lie within 1 meV of each other. Near the zone-boundary point k = (0, 0, 0.5) they part by 2αk, with a linear coefficient α of 0.06 eV Å roughly along [0 1 0], under 0.05 roughly along [2 −1 0], and next to nothing at right angles to both. The spins mix Rashba's pattern with a radial one. Their component along any one axis makes up at most 75% of their squared length, with each direction of k weighted by its splitting squared. Rashba's pattern makes up 43% of the spins' squared length, with the same weights.", "Spins at the conduction edge: the band's two branches lie 66 meV apart, with their spins roughly along [2 1 0]. The edge is a valley away from the k-points at which time reversal makes them meet, so it has no linear coefficient. Of such points the band comes nearest to the edge at the zone-boundary point k = (0.5, 0, 0.5), 209 meV higher, near which its branches part by 2αk, with α of 0.29 eV Å roughly across [0 1 −2] and next to nothing along it.", "The remaining notes are on the crystal's structure and ground state.", "The ground state's band edges weren't searched for again with spin–orbit coupling, so its gap with that may be too wide."]}, "run_times": {"this_property": ["r²SCAN+SOC single point with band energies (55 atoms, 24 k-points, with a search for the band edges over many further k-points): 6.5 min on 16 vCPUs (AMD EPYC)."]}}